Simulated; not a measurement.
{"series": "Knocking Si, kicked without its ligands, off a rearranged form of amorphous SiO₂ with free OH, along the normal, after a modification (added HF)", "what_changes": "the coverage, and with it the site", "about": "These values are gathered from the members' own records, and the series may have further members that aren't given here. A pair of members is compared in the methods that have both. The methods disagree on it if two put it in opposite orders, each by more than any stated margin, and it's otherwise too close to tell if one is within that margin. Signs are counted likewise. A percentage is null where the mean size is within the margin. Agreement between methods doesn't show that they're right.", "quantities": [{"quantity": "the least kick that takes it off, in eV", "methods_and_checks": ["Molecular dynamics in r²SCAN in VASP, on few k-points, with each threshold found to within 3%. Where surfaces are compared, each has one site, chosen for its few bonds to the host, and beside a foreign atom if any is. It needn't be the easiest site. A group's atoms all get the same velocity, and the threshold for a recoil of just one of them could be quite different. A sample was searched again in other functionals. Three thresholds in r²SCAN were checked against electron-beam damage. A threshold's largest part is the energy to free an atom, which was checked by 24 elements' cohesive energies, without zero-point or spin–orbit terms. In r²SCAN those are a mean of 0.36 eV (6%) off, and the differences between elements 0.51 eV (25%), of which 94% have the right sign. The three thresholds meet the marks that were set beforehand, and those differences miss theirs, of 20%. Neither check has a surface of this sort, so it's unchecked."], "members": [{"member": "2 in the cell, or 1.4 per nm²: Si from atom 92, with 4 bonds to F and O", "note": "SiF leaves. It probably has to squeeze past another atom. Its own record lists doubts.", "r²SCAN": 26.7}, {"member": "8 in the cell, or 5.5 per nm²: Si from atom 82, with 4 bonds to F and O", "note": "SiF leaves. It probably has to squeeze past another atom. Its own record lists doubts.", "r²SCAN": 27.8}]}, {"quantity": "the frozen removal energy, in eV", "methods_and_checks": ["In VASP, on few k-points. The energy to take the kicked atoms far away with every atom frozen, theirs and the slab's, as single points on the r²SCAN structure. The slab and the free atoms are each neutral, and each the lowest that a few starting spins led to. The other methods start from r²SCAN's electronic states, and only rVV10 has long-range dispersion. Nothing relaxes, so it's more than a desorption energy. It can't be measured."], "members": [{"member": "2 in the cell, or 1.4 per nm²: Si from atom 92, with 4 bonds to F and O", "note": "Its own record lists doubts.", "r²SCAN": 22.09, "r²SCAN+rVV10": 22.2, "PBEsol": 22.14, "RPBE": 20.35, "HSE06": 22.02}, {"member": "8 in the cell, or 5.5 per nm²: Si from atom 82, with 4 bonds to F and O", "note": "Its own record lists doubts.", "r²SCAN": 22.88, "r²SCAN+rVV10": 23.0, "PBEsol": 22.92, "RPBE": 21.02, "HSE06": 22.72}], "agreement": {"margin": 0.1, "all methods": {"on_each_member's_sign": {"agree": 2, "disagree": 0}, "on_each_pair's_order": {"agree": 1, "disagree": 0}}, "r²SCAN+rVV10 against r²SCAN": {"on_each_member's_sign": {"agree": 2, "disagree": 0}, "on_each_pair's_order": {"agree": 1, "disagree": 0}, "mean_difference": 0.115, "mean_absolute_difference_as_percent_of_the_mean_size": 0.5, "mean_absolute_difference_in_changes_between_members_as_percent_of_their_mean_size": 1.3}, "PBEsol against r²SCAN": {"on_each_member's_sign": {"agree": 2, "disagree": 0}, "on_each_pair's_order": {"agree": 1, "disagree": 0}, "mean_difference": 0.045, "mean_absolute_difference_as_percent_of_the_mean_size": 0.2, "mean_absolute_difference_in_changes_between_members_as_percent_of_their_mean_size": 1.3}, "RPBE against r²SCAN": {"on_each_member's_sign": {"agree": 2, "disagree": 0}, "on_each_pair's_order": {"agree": 1, "disagree": 0}, "mean_difference": -1.8, "mean_absolute_difference_as_percent_of_the_mean_size": 8.0, "mean_absolute_difference_in_changes_between_members_as_percent_of_their_mean_size": 15.2}, "HSE06 against r²SCAN": {"on_each_member's_sign": {"agree": 2, "disagree": 0}, "on_each_pair's_order": {"agree": 1, "disagree": 0}, "mean_difference": -0.115, "mean_absolute_difference_as_percent_of_the_mean_size": 0.5, "mean_absolute_difference_in_changes_between_members_as_percent_of_their_mean_size": 11.4}}}]}